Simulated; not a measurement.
{"formula": "NaPm(SeO4)2", "space_group": "I-4m2", "property": "relaxed structure and formation energy", "method": {"name": "r²SCAN", "program": "our DFT code", "known_error": "On compounds of trivalent lanthanides with 4f in the core in our tests, it missed measured volumes by 1.5% and five formation enthalpies by 0.1 eV per atom on average. Its competing phases and elements may have used any of our builds. Put on one zero, their energies agreed within 0.13 meV per atom in nine of ten, but about one magnetic run in fifty ended in another state."}, "notes": ["A learned potential took the relaxation's first steps, and DFT finished it. No distortion of lower symmetry was looked for, except any that an order of spins or orbitals brings, so the crystal may be unstable against one.", "The hull is built from a list of measured and predicted phases of these elements, in the same method. Most of those were relaxed by a learned potential and then loosely by DFT, which in a few left the potential's cell as it was.", "The density takes Pm's mass number as 145.", "A label such as Se1 counts that element's sites, in the structure's order.", "The formation energy is relative to bcc Na, double hcp Pm, trigonal Se and O₂ molecules.", "Pm is calculated as trivalent, with its 4f electrons held in the core, so their moment and levels are left out. Its PAW file is pslibrary's, regenerated with an added f projector that was set by agreement with VASP.", "Holding 4f in the core leaves false steps in formation energy from one lanthanide to the next. In our tests against measurement, and relative to La₂O₃, the sesquioxides in plain r²SCAN are bound too weakly by 0.4 eV for each Pr, 0.25 for Nd and 0.1 for Sm, and too strongly by up to 0.1 for Tb to Er and 0.2 for Tm. Gd's and Lu's, with 4f in the valence, are 0.15 and 0.2 too weak on that scale. The steps are smaller in alloys. The energy above the hull mostly cancels these steps. A frozen 4f shell overstates the lanthanides' contraction. In our r²SCAN tests against measured cells, insulators' volumes were typically 2% too large with Pr or Nd and 1 to 2% too small with Dy to Tm, against 0.5% too large with Y, La or Lu.", "Promethium has no stable isotope, so this crystal is radioactive.", "The gap in r²SCAN is usually too narrow, but the 4f levels that are left out, above all Pr's and Tb's, can really lie inside a wide gap, and make the real one narrower still."], "structure": {"cell": {"a": 7.238, "c": 6.359}, "sites": [["Na", "2a", 0, 0, 0], ["Pm", "2c", 0, 0.5, 0.25], ["Se", "2b", 0, 0, 0.5], ["Se", "2d", 0, 0.5, 0.75], ["O", "8i", 0.18, 0, 0.6566], ["O", "8i", 0.3232, 0, 0.0868]], "relaxed_in": "r²SCAN", "before_relaxation": {"source": "a calculated one from the Alexandria database", "space_group": "I-4m2", "cell": {"a": 7.352, "c": 6.418}, "sites": [["Na", "2a", 0, 0, 0], ["Pm", "2c", 0, 0.5, 0.25], ["Se", "2b", 0, 0, 0.5], ["Se", "2d", 0, 0.5, 0.75], ["O", "8i", 0.1803, 0, 0.6582], ["O", "8i", 0.324, 0, 0.0839]]}}, "values": {"formation_energy_eV_per_atom": -1.671, "energy_above_hull_meV_per_atom": 0, "band_gap_eV": 4.46, "gap_is_direct": true, "least_direct_gap_eV": 4.46, "density_g_per_cm3": 4.52, "volume_Å3_per_atom": 13.88, "magnetic_order_without_4f_moments": "none", "dimensions_of_bonding": 3, "is_polar": false, "nearest_neighbours_Å": {"Se–O": 1.64, "Pm–O": 2.39, "Na–O": 2.4}, "neighbours": {"Na": "8 O (4 at 2.40 and 4 at 2.54 Å) [distorted NaO₈ triangular dodecahedron]", "Pm": "8 O (4 at 2.39 and 4 at 2.49 Å) [distorted PmO₈ triangular dodecahedron]", "Se1": "4 O at 1.64 Å [SeO₄ tetrahedron, angles 105 to 112°]", "Se2": "4 O at 1.65 Å [SeO₄ tetrahedron, angles 102 to 113°]", "O1": "1 Se at 1.64 Å, 1 Pm at 2.39 Å and 1 Na at 2.54 Å", "O2": "1 Se at 1.65 Å, 1 Na at 2.40 Å and 1 Pm at 2.49 Å"}, "shortest_distances_of_other_pairs_Å": {"Na–Pm": 3.95}, "lowest_mixture_of_other_formulas": [{"formula": "Pm2(SeO4)3", "space_group": "R-3c", "share_of_atoms": 0.708, "formation_energy_eV_per_atom": -1.687, "structure_is_by_analogy": true}, {"formula": "Na2SeO4", "space_group": "Fddd", "share_of_atoms": 0.292, "formation_energy_eV_per_atom": -1.49, "structure_is_from": "the Materials Project"}], "energy_above_that_mixture_meV_per_atom": -41}, "notes_on_the_results": {"notes": ["Through its 8 O, Na shares edges with 4 Pm and 2 Se, and corners with 4 Se. Through its 8 O, Pm shares edges with 4 Na and 2 Se, and corners with 4 Se. Through its 4 O, Se1 shares edges with 2 Na, and corners with 4 Pm. Through its 4 O, Se2 shares edges with 2 Pm, and corners with 4 Na.", "Another structure of this formula, one built by analogy with a form of NaPrSe₂O₈, in space group P-1, lies 1 meV per atom above the crystal, which counts as a tie, and has nearly the same volume.", "No moments survive from a start with parallel spins.", "The band gap is direct, at Γ."]}, "run_times": {"relaxation_and_ground_state": ["The learned potential PET-OMat, first guess at the structure, which DFT may not use (12 atoms): 7 s on 4 vCPUs (Intel Xeon).", "Our DFT code, r²SCAN single point, 2 runs (12 atoms): 15 s (4×4×4 k-mesh, spin-polarised) and 20 s (6×6×6 k-mesh) on 4 vCPUs (Intel Xeon).", "Our DFT code, r²SCAN relaxation (12 atoms, 4×4×4 k-mesh, 6 steps): 15 s on 4 vCPUs (Intel Xeon).", "Our DFT code, r²SCAN single point with band energies, 3 runs (12 atoms, 4×4×4 k-mesh): from 11 s (bands at 10 k-points) to 16 s (bands at 60 k-points) on 4 vCPUs (Intel Xeon), summing to 40 s.", "Together these used 6.5 vCPU-minutes."]}}